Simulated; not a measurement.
{"formula": "Pd6Zn5Sb", "space_group": "Cmmm", "property": "electric field gradients and quadrupole couplings", "method": {"name": "r²SCAN", "program": "our DFT code", "known_error": "In our tests on 74 crystals, 83 quadrupole couplings of various elements lay typically 10% from the measured ones, and within 25% four times in five, though small ones can be far off."}, "notes": ["The gradients are for atoms at rest. Vzz is the tensor's principal value of largest size. A coupling is the size of eQVzz/h, for the isotope's tabulated quadrupole moment Q (Stone, IAEA, INDC(NDS)-0833, 2021). A site's number counts its element's sites in the structure's order.", "Spin–orbit coupling is left out, which can move the gradients at and beside Sb. In our tests it moved some heavy elements' by next to nothing, and Bi's in Bi₂Se₃ by over half."], "caution": "Some of these results are doubtful; see the notes after them.", "values": {"sites": {"Pd1": {"Vzz_1e21_V_per_m2": 2.37, "asymmetry": 0.57, "isotope": "105Pd", "quadrupole_coupling_size_MHz": 37.8, "highest_NQR_line_MHz": 10.7}, "Pd2": {"Vzz_1e21_V_per_m2": 4.21, "asymmetry": 0.22, "isotope": "105Pd", "quadrupole_coupling_size_MHz": 67.2, "highest_NQR_line_MHz": 20.0}, "Zn1": {"Vzz_1e21_V_per_m2": -2.32, "asymmetry": 0.18, "isotope": "67Zn", "quadrupole_coupling_size_MHz": 6.83, "highest_NQR_line_MHz": 2.04}, "Zn2": {"Vzz_1e21_V_per_m2": -1.58, "asymmetry": 0.98, "isotope": "67Zn", "quadrupole_coupling_size_MHz": 4.67, "highest_NQR_line_MHz": 1.24}, "Zn3": {"Vzz_1e21_V_per_m2": -2.94, "asymmetry": 0.45, "isotope": "67Zn", "quadrupole_coupling_size_MHz": 8.68, "highest_NQR_line_MHz": 2.51}, "Sb": {"Vzz_1e21_V_per_m2": -3.71, "asymmetry": 0.77, "Vzz_axis": "along c", "isotope": "121Sb", "quadrupole_coupling_size_MHz": 48.7, "highest_NQR_line_MHz": 13.4}}}, "structure": {"cell": {"a": 4.125, "b": 12.45, "c": 6.886}, "sites": [["Pd", "4k", 0, 0, 0.228], ["Pd", "8n", 0, 0.332, 0.2432], ["Zn", "2b", 0.5, 0, 0], ["Zn", "4i", 0, 0.1695, 0], ["Zn", "4j", 0, 0.1743, 0.5], ["Sb", "2c", 0.5, 0, 0.5]], "relaxed_in": "r²SCAN", "starting_structure": "a calculated one from the Alexandria database"}, "ground_state": {"method": "r²SCAN", "program": "our DFT code", "energy_above_hull_meV_per_atom": 64, "magnetic_order": "none"}, "notes_on_the_results": {"notes": ["At Sb, a coarser mesh of k-points changes the gradient by 8%.", "By Löwdin's projections, Sb's p orbital along the axis of Vzz holds 1.25 electrons, and the two across it 1.28 each on average. These counts move charge from anions to cations, so they compare only between sites with like neighbours, and to about 0.03 electron. In our tests an imbalance of under 0.2 electron followed the gradient poorly.", "The gradient at Pd1 and Pd2 is what is left of large parts that cancel. In our repeats of gradients over 0.3 × 10²¹ V/m² that passed our other checks, our DFT code's and VASP's sizes differed by over a quarter at 3 of 36 sites of Pd and 12 of 55 of Pt.", "At Pd1, Pd2, Zn1, Zn2 and Zn3, a coarser mesh of k-points may change the gradient by up to a quarter, or by 0.04 × 10²¹ V/m² where it is small.", "Where the asymmetry is near 1, Vzz's sign and axis say little.", "The remaining notes are on the crystal's structure and ground state.", "The crystal's relaxation began in space group P2/m with 12 atoms in the primitive cell, and ended within 0.03 Å of the higher symmetry of space group Cmmm."]}, "run_times": {"this_property": ["Our DFT code, r²SCAN single point with electric field gradients (12 atoms, 1,120 k-points): 18 s on 16 vCPUs (AMD EPYC).", "Our DFT code, r²SCAN single point with electric field gradients (12 atoms, 480 k-points): 43 s on 4 vCPUs (Intel Xeon).", "Our DFT code, r²SCAN single point (12 atoms, 480 k-points): 69 s on 4 vCPUs (Intel Xeon).", "Together these used 12 vCPU-minutes."]}}